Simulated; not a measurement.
{"formula": "ZrPdCuAl", "space_group": "P-3m1", "property": "optical response and colour of a metal", "method": {"name": "r²SCAN", "program": "dft", "known_error": "In our tests on 21 metals, its reflectance near 633 nm missed the measured one by 4 percentage points in the median, but by 19 to 28 in copper, TiN and AuAl₂, and in an earlier test by 38 in VN."}, "notes": ["The spectrum is that of independent particles, without local fields or spin–orbit coupling. The free electrons' damping isn't calculated, but taken as 0.1 eV. The transitions between bands are smeared by 0.1 eV, and their lifetimes, which would smooth peaks and dips, are left out.", "A reflectance is a flat surface's at normal incidence, and the colour is that of its mirror reflection in daylight. They and ε are means over polarisations. The film is free-standing and has that mean ε, and the sunlight is AM1.5G. The sphere is far smaller than the wavelength, and a value for a range is a mean over photon energy.", "r²SCAN puts the filled d bands of Cu too high, so any transitions from them begin too low, in a true metal by some tenths of an eV.", "The lowest plasmon is taken as the first energy at which ε₁ rises through zero with an ε₂ under 2, or under 5 if that zero is sharp. The strongest peak of energy loss can lie far higher. Over 8 eV ε₁ often grazes zero, so the plasmon can be many eV wide, and another zero could have counted. Its energy hasn't been tested against measurement."], "structure": {"cell": {"a": 4.245, "c": 8.323}, "sites": [["Zr", "2d", "1/3", "2/3", 0.2442], ["Pd", "2d", "1/3", "2/3", 0.5899], ["Cu", "2d", "1/3", "2/3", 0.9172], ["Al", "1a", 0, 0, 0], ["Al", "1b", 0, 0, 0.5]], "relaxed_in": "r²SCAN", "starting_structure": "a calculated one from the Open Quantum Materials Database"}, "values": {"unscreened_plasma_energy_of_free_electrons_eV": 3.66, "least_unscreened_plasma_energy_over_polarisations_eV": 2.15, "polarisation_of_plasmon_and_onset": "across c", "lowest_plasmon_eV": 14.02, "interband_onset_eV": null, "reflectance_percent": {"450 nm": 50, "550 nm": 47, "633 nm": 49, "650 nm": 49}, "permittivity_at_633_nm": {"ε1": 6.5, "ε2": 19}, "interband_ε2": {"0.5 eV": 37, "0.75 eV": 36, "1 eV": 24, "1.25 eV": 18, "1.5 eV": 14, "2 eV": 19, "3 eV": 17, "5 eV": 8.9}, "colour_CIELAB": {"L*": 74, "a*": 1, "b*": -3, "C*": 3}, "sunlight_absorbed_by_an_opaque_piece_percent": 48, "daylight_through_a_10_nm_film_percent": 24, "width_of_hyperbolic_range_eV": 0.0, "absorption_of_a_small_sphere_in_water_um2_per_um3": {"400 to 700 nm": 12, "700 to 1350 nm": 6.6}, "mean_interband_ε2_from_800_to_2500_nm": 25}, "ground_state": {"method": "r²SCAN", "program": "dft", "energy_above_hull_meV_per_atom": 28, "magnetic_order": "none"}, "notes_on_the_results": {"notes": ["The free electrons' plasma energy is 3.66 eV (4.2 across c and 2.2 along c). The plasmon is given for light polarised across c, where the crystal conducts best. That polarisation's ε₁ first rises through zero at 1.45 eV, but with an ε₂ of 14 that is too damped to count as a plasmon. The lowest zero that is sharp, or has little loss, is the plasmon at 14.02 eV.", "Up to 8 eV, the mean ε₂ of the transitions between bands has a local peak of 19 at 2.8 eV. For light polarised across c, the ε₂ of the transitions between bands is already over 1 at 0.3 eV, the lowest energy that is looked at, so no onset is given. A clear window, in which it stays under 1 just above the plasmon, is looked for only where the plasmon lies under 5 eV.", "At 633 nm, depending on the polarisation, it reflects 46% across c and 53% along c, a contrast of 7 points.", "Between 0.5 and 5 eV, a small sphere of it in water absorbs with its most prominent peak at 1.48 eV, where its cross-section for each volume is 8.6 μm² per μm³ and ε is 0.84 + 14i for the polarisation that absorbs most. By 5 eV that cross-section has risen further, to 55. The sphere's plasmon needs ε₁ near −3.5 and a small ε₂.", "From 5.77 eV to 6.37 eV, ε₁ is negative for one polarisation and positive for another, and that is the widest of several such stretches. But to count as hyperbolic it has to be larger in size than ε₂ in both, and no such range is 0.05 eV wide. Within that stretch it comes nearest at 6.04 eV, where ε is −3.3 + 8.8i across c and 1.7 + 6.5i along c."]}, "run_times": {"this_property": ["r²SCAN single point with independent-particle optics (8 atoms, 576 k-points, 113 bands, k·p interpolation between the k-points): 98 s on 4 vCPUs (Intel Xeon)."]}}